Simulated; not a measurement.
{"fragment": "Mo(CO)2", "formula": "MoC2O2", "face": "β-Mo₂N(001)", "about": "Part of a network of reactions for the thermal atomic layer deposition of Mo2N on itself. The slab was cut from the crystal at rev-vdW-DF2's lattice (a = 4.244, c = 7.987 Å), and is 10.3 Å thick, with its lowest 67% of atoms held and Mo and N outermost. In rev-vdW-DF2 it had the lowest surface energy of 12 endings with the film's own formula, of 8 low-index faces that aren't polar, each in its smallest cell. In rev-vdW-DF2's tests of this slab with Cl, CO and an adatom, a finer k-mesh than the energies' moved an energy of adsorption by up to 0.03 eV (1.3%), a wider cell (where the site was the same) by 0.01 eV (0.4%), and more held layers by 0.01 eV (0.6%), where the percentages are of those energies' mean size. In rev-vdW-DF2 3.5% of the bulk crystal's phonon modes are imaginary, down to 125i cm⁻¹, so it may distort, though this slab didn't. By that functional's static energies this ending would take up more N wherever the film is stable, so a lone fragment here binds to a face that would probably be partly covered. Vibrations are taken on a rigid slab, so by the reduced mass the stretch of a bond to one of its N, other than H's, can be a quarter or more too low. The film is taken to be this form of the crystal, though it may grow in another, or be amorphous.", "method": "Plane-wave PAW DFT. rev-vdW-DF2 made the structures and vibrations, from starts that learned potentials proposed, and r²SCAN+rVV10, optB88-vdW and RPBE are single points on those structures. optB88-vdW is close kin to rev-vdW-DF2, so their agreement shows little, and RPBE has no dispersion, so it binds large fragments too weakly. A star marks what is adsorbed. Each fragment is alone in its cell on a clean face, where a film that grows is crowded and rough. Energies are electronic, with no zero-point energy unless they say so. The slab is Mo72N36, with its lowest 72 atoms held, in a cell of 1.08 nm² by 27.5 Å, with a dipole correction. Its k-mesh is 2×2 shifted for structures and 3×3 shifted for energies, which are extrapolated from a Gaussian smearing of 0.2 eV. Each energy had a search for lower electronic states. rev-vdW-DF2's also tested for a magnet, and the other methods have spin only where it found one. Free molecules and solids were relaxed in rev-vdW-DF2 too, in cells and meshes of their own, and each method has one cutoff for them and the slab. Atoms count as bonded within 1.22 times the sum of their covalent radii plus 0.1 Å, and hollows of different stacking aren't told apart. Wavenumbers are with the slab held still, so by the reduced mass the stretch of a bond to one of its atoms is too low, by up to about half where that atom is much the lighter.", "search": "The learned potential PET-MAD relaxed 112 starts, which were made by docking it at random sites. It then tried 96 changes to the lowest. Another learned potential relaxed 144 more starts. DFT relaxed 5 of the proposed structures.", "known_errors": ["Against 9 binding energies of H, O and small molecules on Ru, Rh and Ir, derived from measurements, the mean absolute error was 0.33 eV (29% of the mean size) in rev-vdW-DF2, 0.49 (43%) in r²SCAN+rVV10, 0.33 (29%) in optB88-vdW and 0.29 (25%) in RPBE. In rev-vdW-DF2, all of them were too strong. RPBE's error is mostly that of NH₃ and two alkanes, which it binds too weakly or not at all. In rev-vdW-DF2, 7 differences between them of over 0.2 eV (0.61 on average) were 25% off, and 100% had the right sign. So rev-vdW-DF2 missed our pass mark (0.2 eV and 25%, with differences under 50% off and 85% right in sign). Trends between faces are barely tested. No measured case had a halogen, a precursor or a large ligand, or was on Mo or a compound.", "In all 26 whole reactions that were checked against tabulated enthalpies (of metal halides, carbonyls and RuO₄), all four methods put the way from the gaseous precursor to the film too far uphill, by a mean 1.6 to 1.9 eV a molecule (47% to 57% of the mean size). Their spread doesn't show this error, and how it's shared among the steps is unknown.", "A random 75 early fragments were searched again, about three times as hard and from another seed. In rev-vdW-DF2 that found a state over 0.1 eV lower (3% of a mean formation energy) in 6 of them, by at most 0.8 eV. The larger ones among them had had about 50 to 65 starts on PET-MAD, where later ones have 112."], "formation_energy_eV": {"reaction": "Mo(solid) + 2 CH4(g) + 2 H2O(g) → Mo(CO)2* + 6 H2(g)", "rev-vdW-DF2": 2.51, "r²SCAN+rVV10": 2.87, "optB88-vdW": 2.38, "RPBE": 3.78, "range": "1.40 eV, 49% of their mean size (0.49 eV without RPBE)", "signs": "agree"}, "in_rev-vdW-DF2": {"bonded": "Mo to 3 Mo and 1 N; C to 4 Mo; C to 2 Mo; O to 2 Mo", "bonds_to_the_slab_Å": {"Mo1–N(s)": [1.91], "Mo1–Mo(s)": [2.49, 2.79, 2.99], "C2–Mo(s)": [2.15, 2.23, 2.29, 2.37], "C4–Mo(s)": [2.15, 2.35], "O5–Mo(s)": [2.19, 2.39]}, "own_bonds_Å": {"Mo1–C2": 2.55, "Mo1–O3": 2.02, "C2–O3": 1.4, "Mo1–C4": 2.03, "C4–O5": 1.32}, "bader_charge_e": -1.39, "bader_charges_e": {"Mo1": 1.19, "C2": -0.34, "O3": -1.04, "C4": -0.07, "O5": -1.12}, "work_function_eV": {"clean": 4.15, "with_it": 4.28}, "d_band_centre_of_the_bonded_atoms_when_clean_eV": -0.31, "largest_move_of_a_slab_atom_Å": 1.56, "wavenumbers_cm-1": "106 112 173 219 237 255 278 389 405 434 469 478 538 874 1160", "poses_and_their_eV_above_it_on_the_structures_mesh": [["Mo to 3 Mo and 1 N; C to 4 Mo; C to 2 Mo; O to 2 Mo", 0.0], ["Mo to 3 Mo and 1 N; C to 2 Mo (×2); O to 2 Mo (×2)", 0.17], ["Mo to 3 Mo and 1 N; C to 2 Mo (×2); O to 2 Mo (×2)", 0.36], ["Mo to 3 Mo and 1 N; C to 4 Mo; C to 1 Mo; O to 1 Mo", 0.67], ["Mo to 3 Mo and 1 N; C to 1 Mo; C to 2 Mo; O to 2 Mo", 0.71]], "structure_Å": "Mo1 0.00 0.00 1.65; C2 2.33 0.53 0.76; O3 1.84 0.72 2.05; C4 -0.48 -1.88 1.08; O5 -0.41 -3.17 1.35; Mo(s) 1.00 -0.89 -0.45; N(s) -1.65 0.75 1.07; Mo(s) -1.96 -0.89 -0.13; Mo(s) 1.13 2.02 -0.24; Mo(s) 3.89 1.98 -0.26; Mo(s) 3.83 -0.79 -0.22; Mo(s) -1.97 -3.88 -0.31; Mo(s) 0.87 -3.87 -0.28"}, "notes_on_the_results": {"doubts": ["It moves an atom of the slab by 1.56 Å, so it doesn't simply lie on the face as that was cut."]}, "run_times": ["a search for a fragment's poses with the learned potential PET-MAD (113 atoms): 1,977 s on 16 vCPUs (Intel Xeon).", "relaxations with a learned potential, and not DFT (113 atoms): 34 s on one shared H100.", "rev-vdW-DF2 relaxation of a slab, 6 runs (108 to 113 atoms): 56 to 794 s each on 16 vCPUs (AMD EPYC, Intel Xeon).", "rev-vdW-DF2 single point on a slab, with a search for lower electronic states, 3 runs (108 to 113 atoms): 31 to 1,487 s each on 16 vCPUs (AMD EPYC, Intel Xeon).", "r²SCAN+rVV10 single point on a slab, with a search for lower electronic states, 2 runs (108 to 113 atoms): 227 to 574 s each on 16 vCPUs (AMD EPYC, Intel Xeon).", "optB88-vdW single point on a slab, with a search for lower electronic states, 2 runs (108 to 113 atoms): 81 to 95 s each on 16 vCPUs (AMD EPYC, Intel Xeon).", "RPBE single point on a slab, with a search for lower electronic states, 2 runs (108 to 113 atoms): 60 to 122 s each on 16 vCPUs (AMD EPYC, Intel Xeon).", "rev-vdW-DF2 force constants of an adsorbate by finite differences in the DFT code (113 atoms): 703 s on 16 vCPUs (AMD EPYC)."]}